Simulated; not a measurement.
{"formula": "Y4B3C4", "space_group": "P-1", "property": "optical response and colour of a metal", "method": {"name": "r²SCAN", "program": "dft", "known_error": "In our tests on 21 metals, its reflectance near 633 nm missed the measured one by 4 percentage points in the median, but by 19 to 28 in copper, TiN and AuAl₂, and in an earlier test by 38 in VN."}, "notes": ["The spectrum is that of independent particles, without local fields or spin–orbit coupling. The free electrons' damping isn't calculated, but taken as 0.1 eV. The transitions between bands are smeared by 0.1 eV, and their lifetimes, which would smooth peaks and dips, are left out.", "A reflectance is a flat surface's at normal incidence, and the colour is that of its mirror reflection in daylight. They and ε are means over polarisations. The film is free-standing and has that mean ε, and the sunlight is AM1.5G. The sphere is far smaller than the wavelength, and a value for a range is a mean over photon energy.", "The lowest plasmon is taken as the first energy at which ε₁ rises through zero with an ε₂ under 2, or under 5 if that zero is sharp. The strongest peak of energy loss can lie far higher. Over 8 eV ε₁ often grazes zero, so the plasmon can be many eV wide, and another zero could have counted. Its energy hasn't been tested against measurement."], "structure": {"cell": {"a": 3.571, "b": 3.604, "c": 11.995, "alpha": 92.61, "beta": 97.17, "gamma": 90.2}, "sites": [["Y", "2i", 0.2257, 0.9778, 0.3487], ["Y", "2i", 0.3685, 0.5506, 0.8621], ["B", "1a", 0, 0, 0], ["B", "2i", 0.1966, 0.5071, 0.5469], ["C", "2i", 0.1263, 0.9406, 0.1185], ["C", "2i", 0.2803, 0.5254, 0.6702]], "relaxed_in": "r²SCAN", "starting_structure": "a calculated one from the Open Quantum Materials Database"}, "values": {"unscreened_plasma_energy_of_free_electrons_eV": 3.17, "least_unscreened_plasma_energy_over_polarisations_eV": 1.94, "polarisation_of_plasmon_and_onset": "in the direction in which the crystal conducts best", "lowest_plasmon_eV": 16.98, "interband_onset_eV": null, "reflectance_percent": {"450 nm": 30, "550 nm": 32, "633 nm": 32, "650 nm": 32}, "permittivity_at_633_nm": {"ε1": 7.0, "ε2": 8.9}, "interband_ε2": {"0.5 eV": 10, "0.75 eV": 7.2, "1 eV": 7.2, "1.25 eV": 7.7, "1.5 eV": 8.0, "2 eV": 9.0, "3 eV": 7.8, "5 eV": 5.4}, "colour_CIELAB": {"L*": 63, "a*": 0, "b*": 2, "C*": 2}, "sunlight_absorbed_by_an_opaque_piece_percent": 62, "daylight_through_a_10_nm_film_percent": 43, "width_of_hyperbolic_range_eV": 0.31, "absorption_of_a_small_sphere_in_water_um2_per_um3": {"400 to 700 nm": 14, "700 to 1350 nm": 11}, "mean_interband_ε2_from_800_to_2500_nm": 7.7}, "ground_state": {"method": "r²SCAN", "program": "dft", "energy_above_hull_meV_per_atom": 0, "magnetic_order": "none"}, "notes_on_the_results": {"notes": ["The free electrons' plasma energy is 3.17 eV (3.8 at 8° from a, 3.5 at 8° from b and 1.9 nearly perpendicular to the ab plane). The plasmon is given for light polarised in the direction in which the crystal conducts best. That polarisation's ε₁ first rises through zero at 1.24 eV, but with an ε₂ of 6.6 that is too damped to count as a plasmon. The lowest zero that is sharp, or has little loss, is the plasmon at 16.98 eV.", "Up to 8 eV, the mean ε₂ of the transitions between bands has a local peak of 9.5 at 2.1 eV. For light polarised in the direction in which the crystal conducts best, the ε₂ of the transitions between bands is already over 1 at 0.3 eV, the lowest energy that is looked at, so no onset is given. A clear window, in which it stays under 1 just above the plasmon, is looked for only where the plasmon lies under 5 eV.", "At 633 nm, by axis, ε is 3.8 + 5.7i at 44° from b, 3.9 + 6.0i at 45° from a and 13 + 15i at 6° from c. Depending on the polarisation, the reflectance runs from 25 to 44%, a contrast of 19 points.", "Between 0.5 and 5 eV, a small sphere of it in water absorbs with its most prominent peak at 1.03 eV, where its cross-section for each volume is 12 μm² per μm³ and ε is −1.6 + 6.0i for the polarisation that absorbs most. By 5 eV that cross-section has risen further, to 48. The sphere's plasmon needs ε₁ near −3.5 and a small ε₂.", "From 0.63 eV to 0.94 eV the crystal is hyperbolic: ε₁ is negative for one polarisation and positive for another, and in both larger in size than ε₂. The loss matters least at 0.80 eV, where ε is −15 + 8.6i nearly perpendicular to the bc plane and 14 + 11i nearly perpendicular to the ab plane. Its lower end is set by the positive ε₁, and just beyond it ε is 11 + 11i nearly perpendicular to the ab plane. Its upper end is set by the negative ε₁, and just beyond it ε is −6.8 + 6.8i nearly perpendicular to the bc plane."]}, "run_times": {"this_property": ["r²SCAN single point with independent-particle optics (11 atoms, 420 k-points, 210-point k-mesh for the optics, 104 bands, k·p interpolation between the k-points): 29 s on 16 vCPUs (AMD EPYC)."]}}